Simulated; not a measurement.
{"formula": "C10H9FN2O4", "space_group": "P-1", "property": "Bader charges", "method": {"name": "r²SCAN+rVV10, with Bader's analysis of the density", "program": "our DFT code", "known_error": "In our tests on over 100 crystals, our DFT code's and VASP's mean charges of an element differed by 0.01 e in the median, and by about 0.3 e at most, in perchlorates, where our DFT code's match a calculation with all the electrons."}, "notes": ["Sites are numbered by element in the order of the structure's list, and are given only where an element's atoms differ by 0.05 e or more.", "A Bader charge is not an oxidation state: in a salt it's usually smaller, and in an alloy it also counts how the atoms share the space.", "Our own script averages the atoms' charges, and gives any maximum of the density on a bond between two like atoms of a non-metal or metalloid to those atoms.", "The remaining notes are on the crystal's structure and ground state.", "In a crystal of molecules, the gap in r²SCAN+rVV10 was typically 35 to 45% narrower than by G₀W₀ in our tests."], "values": {"mean_charges_e": {"C": 0.41, "H": 0.1, "O": -0.84, "N": -0.46, "F": -0.68}, "charges_of_unlike_sites_e": {"C1": 0.4, "C2": 0.55, "C3": 0.3, "C4": 0.51, "C5": 0.05, "C6": 0.32, "C7": -0.01, "C8": 1.46, "C9": 0.0, "C10": 0.51, "H1": 0.08, "H2": 0.06, "H3": 0.08, "H4": 0.06, "H5": 0.16, "H6": 0.13, "H7": 0.1, "H8": 0.09, "H9": 0.11, "O1": -0.49, "O2": -1.12, "O3": -1.23, "O4": -0.5, "N1": -1.27, "N2": 0.34}, "mean_basin_volumes_Å3": {"C": 8.3, "H": 5.6, "O": 15.3, "N": 8.7, "F": 15.1}}, "structure": {"cell": {"a": 6.577, "b": 7.153, "c": 10.717, "alpha": 72.59, "beta": 75.41, "gamma": 74.69}, "sites": [["C", "2i", 0.0033, 0.2428, 0.4372], ["C", "2i", 0.0028, 0.2735, 0.6554], ["C", "2i", 0.033, 0.7662, 0.7834], ["C", "2i", 0.093, 0.2196, 0.0797], ["C", "2i", 0.1144, 0.2329, 0.5361], ["C", "2i", 0.2213, 0.6799, 0.316], ["C", "2i", 0.2229, 0.7167, 0.5325], ["C", "2i", 0.3272, 0.1647, 0.273], ["C", "2i", 0.3306, 0.6812, 0.4112], ["C", "2i", 0.4179, 0.1011, 0.1444], ["H", "2i", 0.0106, 0.8046, 0.9765], ["H", "2i", 0.1317, 0.8794, 0.7429], ["H", "2i", 0.1405, 0.6195, 0.7917], ["H", "2i", 0.1522, 0.3567, 0.0252], ["H", "2i", 0.287, 0.1932, 0.521], ["H", "2i", 0.3166, 0.716, 0.6021], ["H", "2i", 0.4559, 0.0318, 0.8354], ["H", "2i", 0.4932, 0.2219, 0.0739], ["H", "2i", 0.5041, 0.6507, 0.3879], ["O", "2i", 0.2498, 0.5953, 0.1208], ["O", "2i", 0.2696, 0.0545, 0.0898], ["O", "2i", 0.4537, 0.1735, 0.3365], ["O", "2i", 0.462, 0.3767, 0.8294], ["N", "2i", 0.1065, 0.2101, 0.312], ["N", "2i", 0.3434, 0.6306, 0.1943], ["F", "2i", 0.119, 0.2614, 0.7445]], "relaxed_in": "r²SCAN+rVV10", "starting_structure": "a measured one from the Crystallography Open Database"}, "ground_state": {"method": "r²SCAN+rVV10", "program": "our DFT code", "energy_above_hull_meV_per_atom": 400, "magnetic_order": "none"}, "notes_on_the_results": {"notes": ["The remaining notes are on the crystal's structure and ground state.", "Its volume ends 5% smaller than in the measured structure from which it began. The calculation leaves out thermal and zero-point expansion."]}, "run_times": {"this_property": ["Our DFT code, r²SCAN+rVV10 single point with Bader charges (52 atoms, 90 k-points): 26 s on 16 vCPUs (AMD EPYC)."]}}